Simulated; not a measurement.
{"formula": "ScHfN2", "space_group": "R-3m", "property": "plasma frequency and Fermi velocity", "method": {"name": "r²SCAN", "program": "The DFT code and BoltzTraP2 26.3.1", "known_error": "In our tests on 28 metals, its plasma frequencies missed the measured ones by 13% in the median and were mostly too high, most of all in the magnets Fe and FeSn, at 1.7 and 2.6 times the measured."}, "notes": ["BoltzTraP2 interpolated the bands from 512 irreducible k-points. The sums over the Fermi surface are at 300 K, without spin–orbit coupling. The plasma frequency is Drude's, unscreened. All electrons are taken to have one mean free path λ, which isn't calculated. Correlations that make electrons heavier are left out."], "structure": {"cell": {"a": 3.188, "c": 15.632}, "sites": [["Sc", "3a", 0, 0, 0], ["Hf", "3b", 0, 0, 0.5], ["N", "6c", 0, 0, 0.2484]], "relaxed_in": "r²SCAN", "starting_structure": "a calculated one, made by putting other elements into a structure from the Materials Project or the Crystallography Open Database and relaxing it with the learned potential PET-OMat"}, "values": {"plasma_frequency_eV": 6.63, "rms_fermi_velocity_1e5_m_per_s": 9.42, "resistivity_times_mean_free_path_1e-16_ohm_m2": 10.8, "lowest_plasma_frequency_eV": 6.54, "highest_plasma_frequency_eV": 6.81, "resistivity_times_mean_free_path_along_best_axis_1e-16_ohm_m2": 10.2, "resistivity_times_mean_free_path_along_worst_axis_1e-16_ohm_m2": 11.2}, "ground_state": {"method": "r²SCAN", "program": "dft", "energy_above_hull_meV_per_atom": 0, "magnetic_order": "none"}, "notes_on_the_results": {"notes": ["The plasma frequency is 6.54 eV in the ab plane and 6.81 along c, with a root mean square of 6.63.", "The resistivity times λ is 11.2 × 10⁻¹⁶ Ω m² in the ab plane and 10.2 along c, with a harmonic mean of 10.8."]}, "run_times": {"this_property": ["r²SCAN single point with band energies, 3 runs (4 atoms, 864 k-points): from 9 s (bands at 169 k-points) to 10 s (bands at 512 k-points) on 4 vCPUs (AMD EPYC), summing to 28 s.", "BoltzTraP2, band interpolation and Boltzmann transport, 2 runs (4 atoms, 2 bands): 7 s (169 irreducible k-points) and 9 s (512 irreducible k-points) on 4 vCPUs (Intel Xeon).", "Together these used 2.9 vCPU-minutes."]}}